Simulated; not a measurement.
{"material": "amorphous SiO₂/largely crystalline HfO₂ with an oxide layer of 50% Bi and 50% Zr", "family": "dipole layers between amorphous silica and largely crystalline hafnia", "design": {"dopant": "Bi", "codopant": "Zr", "share": 50}, "added_cations_1e14_per_cm2": {"Bi": 3.63, "Zr": 3.63}, "method": "Learned potentials made this structure. NEP89 quenched the two films, and PET-MAD relaxed them, and then, with every mass set to 25 u, melted the middle of the stack at 5000 K, held it at 3200 K for 4.5 ps, cooled it to 1400 K in 9 ps and then to 100 K, and relaxed it. r²SCAN at 500 eV (PAW, Γ point, dipole correction) then relaxed it for up to 12 steps, towards 0.12 eV/Å. Atoms tagged 0 stayed where the potentials put them, and those tagged 2 moved as one body. The undoped stacks' and crystalline oxides' values were calculated beforehand in the DFT code, with the same PAW files. A threshold shift is the vacuum step of a blank, which is the same stack with a layer of HfO₂, less this stack's.", "check_against_measurements": "This method missed its check: for six elements, differences between mean shifts were 0.32 V off, where 0.25 was allowed and predicting no change gives 0.44. That supports a large change's direction, and not its size. The other quantities are unchecked. No measured shift was compared for Bi. No measured shift was compared for Zr.", "limits": "There is no silicon channel, gate metal or fixed charge, and the layer was put at the interface by hand. The potentials have no explicit long-range electrostatics. PET-MAD's energies favour large dipoles more than r²SCAN's do, so it probably exaggerates differences between layers. The slab's free faces can set its gap. The melt's height is fixed by an assumed volume for each oxide, which the added thickness mostly repeats.", "note": "This is one small glass. Its step scatters from glass to glass by 0.6 to 1.2 V, depending on the layer, so only the mean of many is a prediction. A state's shares are as the DFT code divides it among the atoms, and another division would give other shares.", "zero_of_the_shifts": "The blank only adds HfO₂ to HfO₂, which should shift nothing, yet its vacuum step lies 0.26 ± 0.05 V from that of the stack with no layer, for an unknown cause. So the zero of these shifts is unsure by about that much, and those from the blank were mostly more negative than the measured ones.", "threshold_shift_of_all_cells_V": {"mean": -0.333, "standard_error": 0.068, "cells": 127, "mean_from_the_stack_with_no_layer": -0.069}, "r2SCAN": {"vacuum_step_hafnia_less_silica_eV": -1.2, "slab_gap_eV": 3.542, "highest_filled_state_shares": {"O": 0.94, "Si": 0.0, "Hf": 0.02, "Bi": 0.01, "Zr": 0.03}, "lowest_empty_state_shares": {"O": 0.43, "Si": 0.02, "Hf": 0.02, "Bi": 0.51, "Zr": 0.01}, "threshold_shift_V": -0.359, "largest_force_left_eV_per_angstrom": 0.075, "dopants": {"Bi": {"effective_coordination_number": 3.15, "oxygen_bond_angstrom": 2.133, "share_of_its_oxygens_on_Si": 0.69, "share_of_its_oxygens_on_Hf": 0.46}, "Zr": {"effective_coordination_number": 5.14, "oxygen_bond_angstrom": 2.068, "share_of_its_oxygens_on_Si": 0.44, "share_of_its_oxygens_on_Hf": 0.39}}, "Si_O_Si_bridges": 40, "oxygens_on_one_Si": 16, "O_O_bonds": 0}, "structure_from_the_learned_potentials": {"cell_angstrom": [10.5, 10.5, 29.0], "elements": "O O Si O O O O Si Si O O Si O O O Si O O Si Si Si O O Si O O O Si O O Si Si O O O O O Si Si O O O Si Si O O Si O O Si O O O O O O O O O Si O Si Si O O O O Si Si O O Si O Hf O Hf O Hf Hf O O Hf Hf O O O O Hf O O O O O O O Hf O Hf O Hf O Hf O O Hf O O Hf O O O Hf O Hf O O O O O Hf O O O Hf O O O O Hf Hf O Hf Hf Hf O O O Hf O O O O O Hf O O O O O O O Bi O O O Bi Zr Zr O O Bi O O Bi Zr Zr", "tags": "0111010001010011100100100000110011000100101011101110101000011010111101111122111211212222112221121111121221112222222211111211121212211212222112221111111111111111111111", "positions_angstrom": [[2.293, 9.936, 7.058], [7.88, 0.562, 9.797], [5.308, 7.857, 12.161], [2.643, 5.165, 10.768], [10.026, 10.475, 7.264], [0.13, 5.139, 12.092], [7.614, 9.796, 5.955], [3.198, 8.731, 6.464], [0.568, 2.601, 8.532], [3.742, 1.129, 12.395], [9.346, 1.275, 5.167], [3.155, 10.078, 12.407], [1.461, 1.271, 8.539], [9.196, 4.045, 5.298], [6.36, 1.82, 20.018], [6.521, 6.236, 9.685], [4.706, 7.316, 13.639], [6.15, 9.936, 8.11], [1.002, 10.329, 7.958], [6.988, 3.768, 11.487], [3.392, 6.002, 7.34], [3.493, 7.612, 7.617], [7.347, 4.702, 12.782], [0.441, 7.893, 5.664], [5.853, 1.203, 6.149], [0.282, 7.858, 7.306], [1.754, 5.787, 7.407], [6.083, 5.442, 6.606], [5.432, 6.857, 10.809], [5.311, 0.618, 10.48], [0.398, 6.431, 8.116], [9.341, 2.633, 6.088], [5.654, 2.898, 11.887], [3.716, 2.802, 10.197], [2.081, 8.043, 5.392], [0.166, 2.857, 6.99], [4.703, 9.292, 5.982], [2.993, 4.111, 9.582], [6.062, 10.117, 6.494], [10.09, 9.16, 5.083], [7.966, 0.698, 15.72], [6.029, 2.026, 8.61], [1.953, 4.343, 15.217], [9.2, 10.286, 5.858], [0.656, 9.495, 9.318], [1.503, 3.748, 9.096], [0.394, 9.892, 10.872], [9.614, 5.577, 7.52], [9.672, 2.567, 9.32], [4.569, 1.869, 11.21], [7.879, 7.093, 9.892], [6.267, 6.156, 8.049], [0.488, 4.899, 15.728], [4.55, 5.86, 6.139], [1.867, 10.114, 11.46], [10.116, 6.56, 5.152], [7.469, 5.895, 5.833], [5.995, 3.833, 6.61], [8.076, 2.392, 7.067], [6.356, 0.577, 9.258], [4.27, 9.05, 11.799], [9.087, 5.544, 5.944], [8.948, 1.632, 10.4], [3.85, 4.76, 8.31], [10.119, 0.817, 11.126], [1.196, 3.236, 14.208], [6.74, 4.671, 10.174], [1.273, 5.961, 11.19], [6.465, 2.39, 7.092], [8.186, 2.683, 11.37], [0.541, 6.446, 9.748], [8.353, 2.234, 15.87], [6.595, 4.591, 20.008], [8.228, 0.861, 19.851], [4.737, 0.497, 21.908], [8.229, 1.759, 23.487], [10.02, 9.891, 20.251], [1.178, 5.997, 19.749], [3.018, 3.315, 18.6], [6.475, 2.91, 23.916], [8.826, 5.909, 14.777], [6.524, 8.605, 18.544], [9.975, 4.345, 22.384], [9.049, 5.041, 17.937], [4.736, 5.747, 21.902], [9.982, 0.468, 23.861], [1.226, 0.502, 21.903], [4.731, 7.006, 23.484], [4.657, 9.705, 18.274], [7.028, 3.053, 16.437], [9.985, 8.16, 23.914], [8.232, 8.475, 22.1], [4.734, 8.474, 22.095], [6.494, 7.126, 19.967], [9.963, 8.825, 11.625], [4.73, 1.759, 23.487], [4.645, 2.001, 18.171], [4.781, 5.964, 19.686], [6.412, 9.825, 20.235], [6.288, 3.166, 18.486], [6.83, 8.353, 12.497], [1.227, 1.76, 23.486], [1.276, 9.736, 18.228], [1.226, 3.226, 22.094], [1.228, 7.01, 23.48], [2.959, 9.82, 20.225], [1.311, 4.504, 18.404], [10.087, 3.331, 18.554], [6.486, 0.469, 23.858], [4.729, 3.221, 22.092], [2.978, 5.717, 23.846], [9.982, 9.597, 22.387], [8.225, 5.752, 21.903], [2.978, 4.34, 22.382], [8.226, 3.226, 22.096], [1.221, 5.75, 21.9], [4.682, 4.533, 18.251], [3.048, 4.629, 20.249], [2.91, 5.507, 14.714], [9.908, 8.695, 18.592], [2.959, 7.088, 19.582], [2.979, 8.157, 23.912], [2.952, 1.882, 20.052], [4.656, 0.619, 19.779], [9.953, 4.592, 20.26], [6.48, 5.717, 23.86], [0.807, 7.161, 17.946], [6.479, 8.159, 23.917], [2.985, 8.515, 18.152], [6.485, 9.592, 22.39], [8.237, 0.502, 21.905], [1.3, 0.632, 19.794], [8.32, 5.985, 19.704], [6.478, 4.344, 22.386], [3.196, 7.996, 16.177], [9.977, 2.911, 23.914], [2.979, 0.468, 23.854], [8.231, 7.007, 23.488], [2.978, 2.909, 23.912], [9.978, 7.185, 20.072], [1.361, 1.954, 18.081], [1.231, 8.477, 22.09], [9.976, 5.718, 23.856], [2.982, 9.593, 22.387], [9.854, 2.405, 16.541], [6.037, 5.571, 15.638], [8.19, 9.97, 18.409], [0.598, 7.337, 14.886], [4.976, 7.202, 17.932], [2.657, 3.293, 16.287], [1.801, 7.118, 12.176], [6.15, 3.9, 14.522], [8.259, 7.399, 18.176], [8.207, 2.453, 18.538], [8.514, 2.974, 14.411], [8.602, 7.284, 11.845], [9.91, 6.545, 16.406], [9.808, 4.498, 13.87], [6.514, 8.601, 16.226], [9.586, 8.677, 16.463], [8.17, 9.259, 15.06], [2.691, 9.569, 13.862], [10.112, 1.857, 19.981], [1.303, 1.597, 15.931], [2.298, 7.545, 14.088], [5.077, 7.25, 15.762]]}, "structure_after_r2SCAN": {"cell_angstrom": [10.5, 10.5, 29.0], "elements": "O O Si O O O O Si Si O O Si O O O Si O O Si Si Si O O Si O O O Si O O Si Si O O O O O Si Si O O O Si Si O O Si O O Si O O O O O O O O O Si O Si Si O O O O Si Si O O Si O Hf O Hf O Hf Hf O O Hf Hf O O O O Hf O O O O O O O Hf O Hf O Hf O Hf O O Hf O O Hf O O O Hf O Hf O O O O O Hf O O O Hf O O O O Hf Hf O Hf Hf Hf O O O Hf O O O O O Hf O O O O O O O Bi O O O Bi Zr Zr O O Bi O O Bi Zr Zr", "tags": "0111010001010011100100100000110011000100101011101110101000011010111101111122111211212222112221121111121221112222222211111211121212211212222112221111111111111111111111", "positions_angstrom": [[2.293, 9.936, 7.058], [7.922, 0.506, 9.714], [5.507, 7.935, 11.973], [2.796, 5.142, 10.708], [10.026, 10.475, 7.264], [0.365, 5.171, 11.932], [7.614, 9.796, 5.955], [3.198, 8.731, 6.464], [0.568, 2.601, 8.532], [3.763, 1.102, 12.35], [9.346, 1.275, 5.167], [3.224, 10.046, 12.32], [1.461, 1.271, 8.539], [9.196, 4.045, 5.298], [7.021, 1.677, 19.618], [6.633, 6.204, 9.632], [5.032, 7.319, 13.432], [6.15, 9.936, 8.11], [1.002, 10.329, 7.958], [6.952, 3.713, 11.453], [3.392, 6.002, 7.34], [3.493, 7.612, 7.617], [7.244, 4.586, 12.787], [0.441, 7.893, 5.664], [5.853, 1.203, 6.149], [0.282, 7.858, 7.306], [1.754, 5.787, 7.407], [6.083, 5.442, 6.606], [5.556, 6.91, 10.672], [5.362, 0.604, 10.474], [0.398, 6.431, 8.116], [9.341, 2.633, 6.088], [5.574, 2.914, 11.822], [3.677, 2.7, 10.102], [2.081, 8.043, 5.392], [0.166, 2.857, 6.99], [4.703, 9.292, 5.982], [3.012, 4.059, 9.539], [6.062, 10.117, 6.494], [10.09, 9.16, 5.083], [8.468, 0.575, 15.293], [6.029, 2.026, 8.61], [2.529, 4.232, 14.974], [9.2, 10.286, 5.858], [0.668, 9.48, 9.306], [1.495, 3.757, 9.096], [0.426, 9.84, 10.865], [9.614, 5.577, 7.52], [9.7, 2.532, 9.359], [4.558, 1.843, 11.15], [8.042, 6.985, 9.796], [6.267, 6.156, 8.049], [1.061, 4.687, 15.573], [4.55, 5.86, 6.139], [1.901, 10.116, 11.426], [10.116, 6.56, 5.152], [7.469, 5.895, 5.833], [5.995, 3.833, 6.61], [8.076, 2.392, 7.067], [6.383, 0.574, 9.241], [4.366, 9.059, 11.698], [9.087, 5.544, 5.944], [8.945, 1.568, 10.393], [3.85, 4.76, 8.31], [10.08, 0.721, 11.152], [1.833, 3.177, 13.886], [6.797, 4.65, 10.152], [1.482, 6.03, 11.084], [6.465, 2.39, 7.092], [8.09, 2.58, 11.307], [0.641, 6.502, 9.716], [8.945, 2.098, 15.353], [7.24, 4.424, 19.622], [8.882, 0.701, 19.437], [5.406, 0.328, 21.485], [8.898, 1.59, 23.064], [10.68, 9.752, 19.846], [1.803, 5.832, 19.348], [3.683, 3.157, 18.179], [7.144, 2.741, 23.493], [9.272, 5.645, 14.621], [7.184, 8.458, 18.149], [10.644, 4.176, 21.962], [9.598, 4.829, 17.579], [5.405, 5.578, 21.48], [10.651, 0.3, 23.438], [1.894, 0.334, 21.481], [5.4, 6.838, 23.061], [5.332, 9.587, 17.865], [7.657, 2.97, 15.953], [10.653, 7.991, 23.491], [8.901, 8.306, 21.678], [5.402, 8.305, 21.673], [7.153, 6.961, 19.55], [10.09, 8.705, 11.637], [5.398, 1.59, 23.064], [5.335, 1.862, 17.747], [5.419, 5.797, 19.286], [7.078, 9.678, 19.82], [6.974, 3.022, 18.09], [7.033, 8.454, 12.222], [1.895, 1.591, 23.063], [1.909, 9.588, 17.842], [1.894, 3.058, 21.672], [1.897, 6.841, 23.058], [3.624, 9.652, 19.789], [1.963, 4.318, 18.04], [10.726, 3.152, 18.112], [7.154, 0.3, 23.436], [5.397, 3.052, 21.669], [3.647, 5.548, 23.423], [10.65, 9.428, 21.965], [8.893, 5.584, 21.481], [3.646, 4.171, 21.959], [8.895, 3.057, 21.674], [1.889, 5.581, 21.478], [5.348, 4.39, 17.827], [3.739, 4.449, 19.831], [3.449, 5.423, 14.472], [10.577, 8.547, 18.206], [3.586, 6.917, 19.25], [3.648, 7.988, 23.489], [3.611, 1.712, 19.617], [5.332, 0.489, 19.356], [10.603, 4.424, 19.841], [7.148, 5.549, 23.437], [1.412, 6.976, 17.6], [7.148, 7.99, 23.495], [3.637, 8.4, 17.889], [7.153, 9.424, 21.967], [8.906, 0.333, 21.483], [1.941, 0.496, 19.374], [8.96, 5.822, 19.323], [7.146, 4.175, 21.964], [3.717, 7.919, 15.892], [10.645, 2.742, 23.491], [3.648, 0.299, 23.432], [8.899, 6.838, 23.065], [3.647, 2.74, 23.489], [10.596, 7.035, 19.703], [1.996, 1.79, 17.638], [1.9, 8.308, 21.667], [10.644, 5.55, 23.433], [3.651, 9.424, 21.964], [10.428, 2.193, 16.118], [6.462, 5.527, 15.417], [8.848, 9.8, 18.012], [1.028, 6.991, 14.561], [5.547, 7.109, 17.606], [3.332, 3.147, 15.924], [2.109, 7.188, 11.993], [6.175, 3.796, 14.47], [8.924, 7.219, 17.754], [8.849, 2.26, 18.108], [9.278, 2.739, 13.901], [8.709, 7.165, 11.757], [10.365, 6.352, 16.154], [10.431, 4.353, 13.713], [7.141, 8.496, 15.888], [10.237, 8.558, 16.094], [8.808, 9.141, 14.709], [2.828, 9.54, 13.794], [10.766, 1.712, 19.555], [1.911, 1.43, 15.484], [2.729, 7.448, 13.914], [5.605, 7.242, 15.475]]}, "run_times": ["melt and quench of 2 cells with the learned potential PET-MAD, 64 runs (166 atoms): 2,964 to 5,564 s each on 4 vCPUs (AMD EPYC).", "r²SCAN relaxation, 128 runs (166 atoms): 110 to 725 s each on 16 vCPUs (AMD EPYC, Intel Xeon).", "HSE06 single point, 4 runs (166 atoms): 494 to 808 s each on 16 vCPUs (AMD EPYC, Intel Xeon)."]}